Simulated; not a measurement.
{"formula": "C10H12Br6N4O", "space_group": "Fdd2", "property": "spin–orbit splittings at the band edges", "method": {"name": "r²SCAN with spin–orbit coupling", "program": "dft", "known_error": "In our tests on 11 semiconductors with no atom heavier than tellurium, r²SCAN's split-off energies were typically 5% under the measured ones (in Carrier and Wei, arXiv:cond-mat/0403409), while its gaps are usually too narrow, and its spin splittings have had only one test against measurement (Sakano et al., arXiv:1205.3005)."}, "notes": ["The bands, and so the gap, were made self-consistent with spin–orbit coupling, with no atom moved.", "Coordinates of k are in the reciprocal axes of the conventional cell.", "The remaining notes are on the crystal's structure and ground state.", "In a crystal of molecules, the gap in r²SCAN+rVV10 was typically 35 to 45% narrower than by G₀W₀ in our tests."], "values": {"r²SCAN_gap_without_the_coupling_eV": 3.7, "r²SCAN_gap_with_the_coupling_eV": 3.64, "valence_top_at": "near k = (0.04, 0.96, 0.46)", "conduction_bottom_at": "zone-boundary point k = (0.5, 0.5, 0.5)", "valence_spin_splitting_meV": 26, "conduction_spin_splitting_meV": 0, "conduction_spin_splitting_coefficient_α_eV_Å": "under 0.05"}, "structure": {"cell": {"a": 12.014, "b": 48.548, "c": 6.177}, "sites": [["C", "16b", 0.0573, 0.077, 0], ["C", "16b", 0.0581, 0.1054, 0.9804], ["C", "16b", 0.0903, 0.3247, 0.9197], ["C", "16b", 0.1099, 0.0612, 0.8431], ["C", "16b", 0.1122, 0.1164, 0.8007], ["H", "16b", 0.0171, 0.0672, 0.1375], ["H", "16b", 0.0525, 0.4912, 0.7487], ["H", "16b", 0.0188, 0.1185, 0.1002], ["H", "16b", 0.048, 0.2768, 0.1627], ["H", "16b", 0.0673, 0.023, 0.9801], ["H", "16b", 0.1062, 0.0212, 0.7211], ["O", "8a", 0, 0, 0.1471], ["N", "16b", 0.0897, 0.3516, 0.8974], ["N", "16b", 0.1203, 0.0317, 0.8643], ["Br", "16b", 0.0154, 0.3039, 0.7038], ["Br", "16b", 0.1223, 0.2249, 0.8002], ["Br", "16b", 0.122, 0.1552, 0.7699]], "relaxed_in": "r²SCAN+rVV10", "starting_structure": "a measured one from the Crystallography Open Database"}, "ground_state": {"method": "r²SCAN+rVV10", "program": "dft", "energy_above_hull_meV_per_atom": 218, "magnetic_order": "none"}, "notes_on_the_results": {"notes": ["Without the coupling, neither edge is a threefold level that lies clear of the other bands, so no split-off energy is given.", "Spins at the valence edge: the band's two branches lie 26 meV apart. The edge is a valley away from the k-points at which time reversal makes them meet, so it has no linear coefficient. Of such points the band comes nearest to the edge at the zone-boundary point k = (0.5, 0.5, 0.5), 12 meV lower, near which its branches part by 2αk, with α of 0.06 eV Å roughly along [3 0 1], under 0.05 roughly along [0 0 1], and next to nothing at right angles to both.", "Spins at the conduction edge: the band's two branches lie within 1 meV of each other. Near the zone-boundary point k = (0.5, 0.5, 0.5) they have no splitting that is linear in k, or one with a coefficient under 0.05 eV Å."]}, "run_times": {"this_property": ["r²SCAN single point, 2 runs (66 atoms): 20 s (15 k-points) and 43 s (72 k-points) on 16 vCPUs (Intel Xeon).", "r²SCAN single point with band energies, 2 runs (66 atoms, 15 k-points): 29 s (bands at 32 k-points) and 42 s (bands at 19 k-points) on 16 vCPUs.", "r²SCAN+SOC single point with band energies (66 atoms, 15 k-points, with a search for the band edges over many further k-points): 5.5 min on 16 vCPUs (Intel Xeon).", "Together these used 2.1 vCPU-hours."]}}